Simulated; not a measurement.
{"formula": "YbAgSb", "space_group": "Pnma", "property": "Bader charges", "method": {"name": "r²SCAN, with Bader's analysis of the density", "program": "our DFT code", "known_error": "In our tests on over 100 crystals, our DFT code's and VASP's mean charges of an element differed by 0.01 e in the median, and by about 0.3 e at most, in perchlorates, where our DFT code's match a calculation with all the electrons."}, "notes": ["A Bader charge is not an oxidation state: in a salt it's usually smaller, and in an alloy it also counts how the atoms share the space.", "Our own script averages the atoms' charges, and gives any maximum of the density on a bond between two like atoms of a non-metal or metalloid to those atoms.", "Electrons between the atoms, as in an electride, count as an atom's unless the density has a maximum there.", "The values leave out spin–orbit coupling.", "The remaining notes are on the crystal's structure and ground state.", "r²SCAN binds trivalent Yb too weakly, by about 0.6 eV for each Yb atom beyond its usual error, and divalent YbCl₂ by 0.4, in our tests against measurement."], "caution": "The crystal's structure or ground state is in some doubt; see the notes after the results.", "values": {"mean_charges_e": {"Yb": 1.37, "Ag": -0.29, "Sb": -1.09}, "mean_basin_volumes_Å3": {"Yb": 17.9, "Ag": 22.2, "Sb": 32.9}}, "structure": {"cell": {"a": 7.574, "b": 4.526, "c": 8.511}, "sites": [["Yb", "4c", 0.0266, 0.25, 0.1969], ["Ag", "4c", 0.1399, 0.25, 0.566], ["Sb", "4c", 0.2511, 0.25, 0.8867]], "relaxed_in": "r²SCAN", "starting_structure": "a measured one from the Crystallography Open Database"}, "ground_state": {"method": "r²SCAN", "program": "our DFT code", "energy_above_hull_meV_per_atom": 0, "magnetic_order": "none"}, "notes_on_the_results": {"notes": ["The remaining notes are on the crystal's structure and ground state.", "r²SCAN puts ytterbium's filled 4f states too high, which often closes a gap. In that functional the crystal's electrons nearly fill whole bands, so the real one may well be a semiconductor.", "Spin–orbit coupling takes the ground state's density of states at the Fermi level from 0.31 to 4.23 per eV per atom. So large a change may come from a sharp peak, and is then unreliable."]}, "run_times": {"this_property": ["Our DFT code, r²SCAN single point with Bader charges (12 atoms, 320 k-points): 30 s on 16 vCPUs (AMD EPYC)."]}}